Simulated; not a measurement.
{"formula": "Ca3Cu4Si4", "space_group": "Immm", "property": "electric field gradients and quadrupole couplings", "method": {"name": "r²SCAN", "program": "dft", "known_error": "In our tests on 74 crystals, 83 quadrupole couplings of various elements lay typically 10% from the measured ones, and within 25% four times in five, though small ones can be far off."}, "notes": ["The gradients are for atoms at rest. Vzz is the tensor's principal value of largest size. A coupling is the size of eQVzz/h, for the isotope's tabulated quadrupole moment Q (Stone, IAEA, INDC(NDS)-0833, 2021). A site's number counts its element's sites in the structure's order."], "caution": "Some of these results are doubtful; see the notes after them.", "values": {"sites": {"Ca1": {"Vzz_1e21_V_per_m2": -0.78, "asymmetry": 0.09, "isotope": "43Ca", "quadrupole_coupling_size_MHz": 0.773, "highest_NQR_line_MHz": 0.166}, "Ca2": {"Vzz_1e21_V_per_m2": -0.52, "asymmetry": 0.04, "isotope": "43Ca", "quadrupole_coupling_size_MHz": 0.51, "highest_NQR_line_MHz": 0.109}, "Cu1": {"Vzz_1e21_V_per_m2": 0.44, "asymmetry": 0.33, "Vzz_axis": "along c", "isotope": "63Cu", "quadrupole_coupling_size_MHz": 2.33, "highest_NQR_line_MHz": 1.19}, "Cu2": {"Vzz_1e21_V_per_m2": 6.6, "asymmetry": 0.17, "Vzz_axis": "along b", "isotope": "63Cu", "quadrupole_coupling_size_MHz": 35.1, "highest_NQR_line_MHz": 17.6}, "Si1": {"Vzz_1e21_V_per_m2": -1.75, "asymmetry": 0.48}, "Si2": {"Vzz_1e21_V_per_m2": null}}}, "structure": {"cell": {"a": 4.094, "b": 4.136, "c": 23.497}, "sites": [["Ca", "2a", 0, 0, 0], ["Ca", "4j", 0.5, 0, 0.1498], ["Cu", "4i", 0, 0, 0.2495], ["Cu", "4j", 0.5, 0, 0.4021], ["Si", "4i", 0, 0, 0.45], ["Si", "4j", 0.5, 0, 0.3026]], "relaxed_in": "r²SCAN", "starting_structure": "a calculated one from the Alexandria database"}, "ground_state": {"method": "r²SCAN", "program": "dft", "energy_above_hull_meV_per_atom": 6, "magnetic_order": "none"}, "notes_on_the_results": {"notes": ["In 10²¹ V/m², Vzz comes out as +0.24 (asymmetry 0.33) at Si2. That isn't given as a value, since it changes much with the k-points.", "At Cu1, a coarser mesh of k-points changes the gradient by 18%.", "By Löwdin's projections, Cu1's d orbitals hold 9.68 electrons, and dxy + dx²−y² − (dxz + dyz)/2 − dz² is −0.01, with z along the axis of Vzz; Cu2's d orbitals hold 9.71 electrons, and dxy + dx²−y² − (dxz + dyz)/2 − dz² is −0.07, with z along the axis of Vzz. These counts move charge from anions to cations, so they compare only between sites with like neighbours, and to about 0.03 electron. A positive imbalance makes Vzz more positive, but uneven p orbitals, which aren't counted, often outweigh it.", "At Ca1, Ca2 and Si1, a coarser mesh of k-points may change the gradient by up to a quarter, or by 0.04 × 10²¹ V/m² where it is small."]}, "run_times": {"this_property": ["r²SCAN single point with electric field gradients (11 atoms, 960 k-points): 15 s on 16 vCPUs (AMD EPYC).", "r²SCAN single point with electric field gradients (11 atoms, 480 k-points): 26 s on 4 vCPUs (AMD EPYC).", "r²SCAN single point (11 atoms, 480 k-points): 41 s on 4 vCPUs (AMD EPYC).", "Together these used 8.5 vCPU-minutes."]}}